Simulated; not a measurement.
{"formula": "WMo", "space_group": "Fd-3m", "property": "electron–phonon coupling and superconductivity", "method": {"name": "Harmonic phonons and their coupling to the electrons by linear response in r²SCAN, without spin–orbit coupling, and then the isotropic Eliashberg equations, with an assumed μ* of 0.13, the conventional value (arXiv:cond-mat/9604124), which we take at the phonons' root mean square energy", "program": "dft", "known_error": "In our tests on 39 superconductors it gave 0.3 to 5.5 times the measured transition temperature, and typically 1.3 times, on 20 its λ was typically 1.5 times the value inferred from experiment, and a few metals that hardly superconduct, or don't, got transitions of up to 12 K."}, "notes": ["The mesh of phonons stands for a supercell 13 Å wide. The electrons' smearing of 0.4 eV, with which the phonons were calculated, can hide a weak charge-density wave.", "Spin–orbit coupling is left out, which may matter with W.", "A transition temperature of zero means that none was found down to 0.1 K."], "caution": "Some of these results are doubtful; see the notes after them.", "structure": {"origin_choice": 2, "cell": {"a": 6.32}, "sites": [["W", "8a", 0.125, 0.125, 0.125], ["Mo", "8b", 0.375, 0.375, 0.375]], "relaxed_in": "r²SCAN", "starting_structure": "an ordered model of a disordered alloy, made by putting other elements into a structure from the Materials Project or the Crystallography Open Database and relaxing it with the learned potential PET-OMat"}, "values": {"electron_phonon_coupling_lambda": 0.31, "lambda_by_the_element_that_moves": {"W": 0.17, "Mo": 0.14}, "three_lowest_branches_share_of_lambda_percent": 23, "most_strongly_coupled_share_of_the_zone_that_gives_half_of_lambda_percent": 40, "superconducting_temperature_K": 0.0, "superconducting_temperature_at_other_mu_star_K": {"0.10": 0.16, "0.16": 0}, "superconducting_temperature_anisotropic_K": 0.0, "sommerfeld_coefficient_with_phonon_enhancement_mJ_per_K2_per_mol_of_formula_units": 2.7, "states_of_both_spins_at_fermi_level_per_eV_per_atom": 0.43, "plasma_energy_eV": 7.5, "root_mean_square_fermi_speed_1e6_m_per_s": 0.89, "coupling_weighted_logarithmic_mean_phonon_energy_meV": 21, "coupling_weighted_root_mean_square_phonon_energy_meV": 23, "lambda_times_mean_square_phonon_energy_meV2": 160, "phonon_energy_below_which_half_of_lambda_lies_meV": 21, "highest_phonon_energy_meV": 32}, "ground_state": {"method": "r²SCAN", "program": "dft", "energy_above_hull_meV_per_atom": 7, "magnetic_order": "none"}, "notes_on_the_results": {"notes": ["The density of states is averaged over much less than 0.1 eV, and a mean over that range differs from it.", "With an eighth of the points on the mesh for the Fermi surface, λ comes out 12% lower. That is usually mostly the coarser mesh's own error, and no error bar. The full mesh's density of states is within 3% of the converged one. The phonons' own mesh wasn't refined. The phonons were calculated directly at none of the wavevectors that would double the primitive cell, so an instability there could be missed.", "The remaining notes are on the crystal's structure and ground state.", "The crystal lies 7 meV per atom above another structure of this formula, one from OQMD in space group Pm-3m."]}, "run_times": {"this_property": ["r²SCAN single point (4 atoms, 5×5×5 k-mesh): 5 s on 4 vCPUs (AMD EPYC).", "r²SCAN relaxation, 2 runs (4 atoms, 4 steps): 6 s (9×9×9 k-mesh) and 11 s (15×15×15 k-mesh) on 4 vCPUs (AMD EPYC).", "r²SCAN DFPT electron–phonon coupling with its ground state, Boltzmann resistivity and Eliashberg equations (4 atoms, 9×9×9 k-mesh, 3×3×3 q-mesh, 22×22×22 fine k- and q-mesh): 9.0 min on 16 vCPUs (AMD EPYC).", "Together these used 2.4 vCPU-hours."]}}